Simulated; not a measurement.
{"formula": "Rb2LiRh3F12", "space_group": "R-3m", "property": "Bader charges", "method": {"name": "r²SCAN, with Bader's analysis of the density", "program": "our DFT code", "known_error": "In our tests on over 100 crystals, our DFT code's and VASP's mean charges of an element differed by 0.01 e in the median, and by about 0.3 e at most, in perchlorates, where our DFT code's match a calculation with all the electrons."}, "notes": ["Sites are numbered by element in the order of the structure's list, and are given only where an element's atoms differ by 0.05 e or more.", "A Bader charge is not an oxidation state: in a salt it's usually smaller, and in an alloy it also counts how the atoms share the space.", "Our own script averages the atoms' charges, and gives any maximum of the density on a bond between two like atoms of a non-metal or metalloid to those atoms.", "The remaining notes are on the crystal's structure and ground state.", "In our tests on compounds of Rh, Ir, Pd, Pt or Au with oxygen or a halogen, the gap in r²SCAN was typically 30 to 50% narrower than HSE06's, which may itself be too wide."], "structure": {"cell": {"a": 7.197, "c": 18.016}, "sites": [["Rb", "6c", 0, 0, 0.3606], ["Li", "3a", 0, 0, 0], ["Rh", "9d", 0.5, 0, 0.5], ["F", "18h", 0.1352, 0.8648, 0.9398], ["F", "18h", 0.1377, 0.8623, 0.1937]], "relaxed_in": "r²SCAN", "starting_structure": "a calculated one from the Alexandria database"}, "values": {"mean_charges_e": {"Rb": 0.94, "Li": 0.92, "Rh": 1.68, "F": -0.65}, "charges_of_unlike_sites_e": {"F1": -0.69, "F2": -0.61}, "mean_basin_volumes_Å3": {"Rb": 29.4, "Li": 2.9, "Rh": 12.1, "F": 14.2}}, "ground_state": {"method": "r²SCAN", "program": "our DFT code", "energy_above_hull_meV_per_atom": 17, "magnetic_order": "none"}, "run_times": {"this_property": ["Our DFT code, r²SCAN single point with Bader charges (18 atoms, 162 k-points): 27 s on 4 vCPUs (Intel Xeon)."]}}